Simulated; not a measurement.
{"formula": "C17H17N3O", "space_group": "P2_1", "property": "orbital make-up of the electronic states", "method": {"name": "r²SCAN+rVV10, with Löwdin's projections of the states", "program": "our DFT code", "known_error": "In our tests on 61 crystals, our DFT code and VASP agreed within 0.05 eV on a centre and 1 point on a share nine times in ten, but another choice of orbitals often changes a share by 10 to 60% of itself, and typically moves a centre by 0.1 eV, or by 0.3 for an early metal's d and 0.7 for a metal's p."}, "notes": ["Our DFT code projects the states on free atoms' orbitals, made orthogonal by Löwdin's method, and our own script averages over energy, so counts and shares are approximate.", "A shell's centre is the mean energy of the middle 80% of its filled states, over all its element's atoms, and its marks are the means around their 10% and 90% points. Its count includes its share of the bonds, so a formally empty shell has one too.", "What a shell has below the lowest energy that is counted, as in the 2s bands of N, O and F, is left out, so its count can be short.", "Energies are from the valence-band top, and states are counted down to −12 eV. A shell may have gaps between its marks, so its centre is a mean and needn't be a level. Weight in a distant band can pull a mark far out, and the centre too.", "The shares of the highest filled and the lowest empty state are means over any states that are degenerate with them. Those within 0.3 eV can differ, since a flatter band nearby can outweigh that state.", "The rest of the states lies in shells that aren't named, such as most elements' outer s, or in no orbital, as between the atoms.", "The remaining notes are on the crystal's structure and ground state.", "In a crystal of molecules, the gap in r²SCAN+rVV10 was typically 35 to 45% narrower than by G₀W₀ in our tests."], "values": {"filled_shells": {"C 2p": {"electrons_per_atom": 2.8, "centre_eV": -4.51, "lower_mark_eV": -8.9, "upper_mark_eV": -0.7}, "H 1s": {"electrons_per_atom": 0.7, "centre_eV": -5.04, "lower_mark_eV": -9.3, "upper_mark_eV": -2.3}, "O 2p": {"electrons_per_atom": 4.4, "centre_eV": -3.77, "lower_mark_eV": -8.5, "upper_mark_eV": -1.0}, "N 2p": {"electrons_per_atom": 3.1, "centre_eV": -4.19, "lower_mark_eV": -9.5, "upper_mark_eV": -0.7}}, "shares_within_0.3_eV_of_the_valence_band_top_percent": {"C 2p": 77, "N 2p": 17, "H 1s": 4, "O 2p": 2, "the rest": 1}, "shares_within_0.3_eV_of_the_conduction_band_bottom_percent": {"N 2p": 48, "C 2p": 46, "H 1s": 2, "O 2p": 1, "the rest": 4}, "shares_of_the_highest_filled_state_percent": {"C 2p": 79, "N 2p": 17, "H 1s": 3, "O 2p": 1, "the rest": 1}, "shares_of_the_lowest_empty_state_percent": {"N 2p": 47, "C 2p": 46, "H 1s": 2, "O 2p": 1, "the rest": 4}}, "structure": {"cell": {"a": 8.699, "b": 8.017, "c": 9.721, "beta": 97.24}, "sites": [["C", "2a", -0.0026, 0, 0.4013], ["C", "2a", 0.0058, 0.8124, 0.2062], ["C", "2a", 0.0717, 0.9409, 0.2917], ["C", "2a", 0.1071, 0.6518, 0.012], ["C", "2a", 0.1367, 0.2415, 0.776], ["C", "2a", 0.1412, 0.4273, 0.5762], ["C", "2a", 0.1536, 0.8069, 0.7979], ["C", "2a", 0.2069, 0.6921, 0.9005], ["C", "2a", 0.2102, 0.3004, 0.6671], ["C", "2a", 0.2185, 0.4779, 0.4534], ["C", "2a", 0.2413, 0.8419, 0.6919], ["C", "2a", 0.309, 0.4854, 0.1251], ["C", "2a", 0.3476, 0.6099, 0.897], ["C", "2a", 0.3653, 0.2318, 0.6446], ["C", "2a", 0.3835, 0.7633, 0.6892], ["C", "2a", 0.4009, 0.4793, 1.0031], ["C", "2a", 0.4357, 0.6477, 0.7905], ["H", "2a", 0.0142, 0.1396, 0.0327], ["H", "2a", 0.0468, 0.1008, 0.4672], ["H", "2a", 0.0426, 0.8676, 0.8016], ["H", "2a", 0.1561, 0.58, 0.3971], ["H", "2a", 0.1888, 0.1441, 0.8438], ["H", "2a", 0.1985, 0.9292, 0.6114], ["H", "2a", 0.2215, 0.3727, 0.382], ["H", "2a", 0.3384, 0.5172, 0.4832], ["H", "2a", 0.3218, 0.3706, 0.1851], ["H", "2a", 0.3454, 0.5904, 0.1939], ["H", "2a", 0.3622, 0.1746, 0.5419], ["H", "2a", 0.3883, 0.3561, 0.954], ["H", "2a", 0.4034, 0.1372, 0.7219], ["H", "2a", 0.4529, 0.3306, 0.6512], ["H", "2a", 0.4532, 0.7918, 0.6071], ["H", "2a", 0.4538, 0.0861, 0.2122], ["H", "2a", 0.4752, 0.9928, 0.9613], ["O", "2a", 0.1459, 0.4996, 0.0793], ["N", "2a", 0.1097, 0.7871, 0.1142], ["N", "2a", 0.2095, 0.9859, 0.2473], ["N", "2a", 0.2318, 0.8927, 0.1423]], "relaxed_in": "r²SCAN+rVV10", "starting_structure": "a measured one from the Crystallography Open Database"}, "ground_state": {"method": "r²SCAN+rVV10", "program": "our DFT code", "energy_above_hull_meV_per_atom": 202, "magnetic_order": "none"}, "run_times": {"this_property": ["Our DFT code, r²SCAN+rVV10 single point with density of states (76 atoms, 3×3×3 k-mesh, 294-point k-mesh for the density of states): 3.8 min on 16 vCPUs (AMD EPYC)."]}}